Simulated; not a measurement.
{"material": "amorphous Y₂O₃", "defect": "Si in place of O", "method": "These results are calculated by density functional theory, in the hybrid HSE06 unless a key names another functional. The film is modelled by 6 periodic cells, with no surface, which were chosen from 12 for a low energy and a wide gap. First the learned potential PET-MAD-S 1.6 quenched them from the melt at about 600 K/ps, with springs to keep hot anions from pairing. r²SCAN then aged each by keeping whichever of over 100 local disturbances lowered it, and r²SCAN+rVV10 relaxed it to zero stress. Plain r²SCAN then relaxed its atoms once more. Each site is a random O atom of a cell. The film only relaxes about the defect, and isn't melted or annealed with it, so an impurity that was there during growth may be bonded otherwise. Our plane-wave PAW DFT code relaxed each charge at fixed volume and spin, first in r²SCAN (500 eV) from distorted starts and from the neighbouring charges' structures, and then in HSE06 (450 eV) from the best of those, at the k-point (¼, ¼, ¼), with Γ too for the band edges. Spin–orbit coupling and zero-point motion are left out. Charged cells have Kumagai and Oba's correction, and vertical levels that of Gake et al., both in our own code, with the film's dielectric constants from perturbation theory in r²SCAN, at Γ in one to three of its cells.", "known_error": "In our tests, mostly on vacancies, H and main-group guests in oxides and nitrides, a site's thermodynamic level in HSE06 moved by 0.05 eV in VASP at the same structures (root mean square), by 0.2 in a cell four times as large, and by 0.2 with 60% more starts, which moved a mean of six sites by 0.1. Most hardly moved, and a few by 1 eV or more. Those starts moved HSE06's vertical levels by 0.4 eV, and formation energies in both HSE06 and r²SCAN by 0.2, apart from two sites in Si₃N₄. Where we compared them, HSE06's gaps of such cells lay from about 1.5 eV under measured ones (SiO₂ and AlN) to about 1 over (Nb₂O₅), so whether a level near an edge is in a real film's gap isn't settled.", "check_against_measurements": "In HSE06, eleven vertical levels in amorphous oxides were 0.9 eV from measured absorption, photoemission and detrapping energies (root mean square), which misses our bar of 0.6, though an absorption also has the attraction that these leave out. The error in a change was 1.2 eV, against 2.1 for predicting none. HSE06's thermodynamic levels in two silicate glasses failed against redox potentials in melts: under 80% of pairs were in order, and changes were worse than predicting none. A melt compensates each charge and these cells don't, and the errors follow the defect's charge, by about 1 eV for each unit.", "definitions": "A level is the Fermi level at which two relaxed charges are equal in energy, whatever barrier lies between them. A vertical level keeps the atoms of its first charge, and has no attraction between electron and hole. Each method's edges are its own highest filled and lowest empty levels of the same cell with nothing added. They can be tail states, and they and the film's own traps can lie on the miscoordinated atoms that a fast quench leaves. U is the level at which a charge gains an electron less that at which it loses one. It is given only at sites where every carrier is on or beside the defect, so its mean needn't be the difference of the mean levels. A carrier counts as spread if under about half of it lies in a sphere of 15 atoms' volume. So small a cell can't hold a shallow, hydrogen-like state. A state with no unpaired electron is spin-restricted. Each method has its own state of each charge, which is the lowest that it found, except that one with a spread carrier has to be 0.7 eV lower to count, and one with a carrier trapped elsewhere 0.5 eV. Charges that weren't tried can be lower, as the film itself can trap further carriers. A bond is any contact within 0.45 Å of the covalent radii's sum that no third atom bridges at over 80°. Formation energies have the Fermi level at the method's own valence edge, and exchange atoms with Si and O₂ molecules. They leave out what the glass itself gained, where undoing the defect shows a gain. An atom's spin or share is that in its Voronoi cell.", "charges_tried": ["+2", "+1", "0", "−1", "−2"], "site": "4 of 6", "place_angstrom": [7.48, 0.05, 9.66], "bonds_of_the_O_that_was_there_in_r2scan": "Y at 2.22, Y at 2.25, Y at 2.31, Y at 2.33 Å", "the_host_cells_atoms_by_number_of_bonds_in_r2scan": {"O": {"3": 7, "4": 48, "5": 8}, "Y": {"5": 6, "6": 29, "7": 7}}, "structure_before_relaxing_made_from_the_r2scan_host": {"lattice_angstrom": [[11.594, -0.158, -0.03], [-0.158, 11.712, -0.091], [-0.03, -0.091, 11.628]], "positions_angstrom": {"O1": [4.39, 6.68, 3.9], "O2": [10.88, 5.79, 2.07], "O3": [1.93, 5.05, 7.48], "O4": [9.68, 0.1, 11.37], "O5": [0.72, 8.98, 9.62], "O6": [5.37, 1.79, 9.56], "O7": [0.29, 10.9, 3.52], "O8": [0.18, 8.76, 1.19], "O9": [7.73, 2.77, 11.01], "O10": [10.01, 2.57, 5.03], "O11": [1.14, 5.57, 4.32], "O12": [6.66, 1.87, 1.87], "O13": [0.48, 2.6, 2.66], "O14": [7.68, 0.02, 6.76], "O15": [8.54, 6.79, 9.41], "O16": [3.58, 3.66, 2.06], "O17": [2.38, 5.71, 10.26], "O18": [1.54, 11.53, 9.18], "O19": [6.56, 8.72, 9.88], "O20": [8.72, 8.84, 0.97], "O21": [1.76, 1.7, 5.58], "O22": [1.97, 10.77, 6.44], "O23": [4.76, 10.24, 6.23], "O24": [10.82, 11.15, 5.95], "O25": [6.28, 10.77, 0.53], "O26": [9.21, 3.2, 2.23], "O27": [9.63, 9.56, 9.36], "O28": [0.84, 0.33, 0.73], "O29": [6.23, 0.5, 4.26], "O30": [5.68, 4.64, 11.5], "O31": [7.42, 6.74, 3.65], "O32": [5.56, 7.8, 0.81], "O33": [5.82, 6.02, 9.13], "O34": [4.19, 10.88, 9.27], "O35": [10.77, 8.25, 3.87], "O36": [3.43, 8.11, 9.63], "O37": [5.31, 9.52, 3.33], "O38": [3.22, 0.29, 3.03], "O39": [2.27, 8.83, 3.68], "O40": [8.28, 9.53, 3.79], "O41": [7.39, 3.72, 4.83], "O42": [11.19, 6.35, 10.61], "O43": [7.76, 6.03, 6.47], "O44": [10.81, 8.04, 6.69], "O45": [4.17, 4.03, 8.59], "O46": [10.67, 3.0, 10.52], "O47": [2.32, 2.97, 11.19], "O48": [10.62, 0.36, 8.65], "O49": [9.75, 0.49, 2.88], "O50": [7.94, 8.93, 6.53], "O51": [10.19, 5.5, 5.2], "O52": [8.29, 3.45, 8.44], "O53": [8.42, 5.64, 0.22], "O54": [2.51, 6.45, 1.53], "O55": [10.79, 5.18, 8.13], "O56": [5.07, 7.06, 6.66], "O57": [4.27, 4.22, 5.29], "O58": [1.73, 2.42, 8.47], "O59": [4.15, 0.89, 0.37], "O60": [2.11, 7.94, 6.68], "O61": [3.02, 9.3, 0.65], "O62": [4.23, 1.31, 7.05], "Y63": [3.68, 6.21, 8.37], "Y64": [5.33, 0.02, 2.38], "Y65": [9.11, 1.6, 9.6], "Y66": [3.55, 0.23, 5.35], "Y67": [3.92, 8.02, 2.21], "Y68": [0.77, 7.26, 2.89], "Y69": [1.0, 4.16, 9.49], "Y70": [9.22, 10.59, 7.34], "Y71": [4.72, 9.48, 10.86], "Y72": [3.13, 3.23, 6.86], "Y73": [3.54, 4.79, 0.21], "Y74": [6.14, 3.82, 9.36], "Y75": [6.92, 7.51, 7.88], "Y76": [3.85, 8.34, 5.41], "Y77": [7.03, 8.42, 2.4], "Y78": [6.1, 5.54, 5.08], "Y79": [0.47, 6.19, 6.41], "Y80": [2.49, 9.68, 8.36], "Y81": [11.37, 10.82, 10.29], "Y82": [10.52, 1.73, 1.11], "Y83": [9.99, 10.01, 2.58], "Y84": [6.73, 6.69, 10.93], "Y85": [9.45, 4.77, 9.9], "Y86": [1.67, 7.62, 11.09], "Y87": [0.85, 0.73, 7.45], "Y88": [3.23, 1.34, 9.87], "Y89": [10.04, 7.06, 0.66], "Y90": [11.47, 1.03, 4.34], "Y91": [8.06, 10.09, 10.83], "Y92": [10.78, 4.19, 3.5], "Y93": [8.01, 1.88, 3.8], "Y94": [0.48, 9.55, 5.36], "Y95": [1.67, 10.49, 1.93], "Y96": [2.44, 1.93, 1.51], "Y97": [6.29, 1.05, 11.37], "Y98": [8.94, 4.13, 6.38], "Y99": [6.71, 10.37, 5.14], "Y100": [7.39, 3.91, 1.21], "Y101": [3.11, 4.91, 3.69], "Y102": [10.52, 7.62, 8.84], "Y103": [9.03, 7.47, 5.1], "Y104": [5.82, 0.15, 8.03], "Si105": [7.48, 0.05, 9.66]}}, "gap_in_hse06_ev": 5.15, "gap_in_r2scan_ev": 4.18, "levels": [{"charges": "+2/+1", "above_valence_edge_in_hse06_ev": 4.16, "below_conduction_edge_in_hse06_ev": 0.99, "above_valence_edge_in_r2scan_ev": 3.25}, {"charges": "+1/0", "above_valence_edge_in_hse06_ev": 3.29, "below_conduction_edge_in_hse06_ev": 1.86, "above_valence_edge_in_r2scan_ev": 2.55}, {"charges": "0/−1", "above_valence_edge_in_hse06_ev": 4.08, "below_conduction_edge_in_hse06_ev": 1.07, "above_valence_edge_in_r2scan_ev": 3.27}, {"charges": "−1/−2", "above_valence_edge_in_hse06_ev": 3.88, "below_conduction_edge_in_hse06_ev": 1.27, "above_valence_edge_in_r2scan_ev": 2.98}, {"charges": "+2/0", "above_valence_edge_in_hse06_ev": 3.72, "below_conduction_edge_in_hse06_ev": 1.43, "above_valence_edge_in_r2scan_ev": 2.9}, {"charges": "0/−2", "above_valence_edge_in_hse06_ev": 3.98, "below_conduction_edge_in_hse06_ev": 1.17, "above_valence_edge_in_r2scan_ev": 3.12}], "vertical_levels": [{"from_charge": "+2", "to_charge": "+1", "above_valence_edge_in_hse06_ev": 5.1, "below_conduction_edge_in_hse06_ev": 0.05}, {"from_charge": "+1", "to_charge": "+2", "above_valence_edge_in_hse06_ev": 2.06, "below_conduction_edge_in_hse06_ev": 3.09}, {"from_charge": "+1", "to_charge": "0", "above_valence_edge_in_hse06_ev": 4.16, "below_conduction_edge_in_hse06_ev": 0.99}, {"from_charge": "0", "to_charge": "+1", "above_valence_edge_in_hse06_ev": 2.42, "below_conduction_edge_in_hse06_ev": 2.73}, {"from_charge": "0", "to_charge": "−1", "above_valence_edge_in_hse06_ev": 5.35, "below_conduction_edge_in_hse06_ev": -0.19, "notes_on_hse06": ["Here it lies within the conduction band."]}, {"from_charge": "−1", "to_charge": "0", "above_valence_edge_in_hse06_ev": 2.16, "below_conduction_edge_in_hse06_ev": 2.99}, {"from_charge": "−1", "to_charge": "−2", "above_valence_edge_in_hse06_ev": 4.75, "below_conduction_edge_in_hse06_ev": 0.4}, {"from_charge": "−2", "to_charge": "−1", "above_valence_edge_in_hse06_ev": 2.88, "below_conduction_edge_in_hse06_ev": 2.27}], "u_by_charge_in_hse06_ev": {"+1": -0.87, "0": 0.8, "−1": -0.21}, "states_in_hse06": [{"charge": "+2", "unpaired_electrons": 0, "carriers": "on or beside the defect", "lowest_of_the_charges_tried_at_fermi_levels": "below 3.72 eV", "formation_energy_in_r2scan_ev": 1.42, "correction_included_in_hse06_ev": 0.5, "bonds_of_the_added_Si": "O at 1.70, O at 1.74, Y at 2.88, Y at 3.01, Y at 3.38 Å", "new_bonds_between_anions": ["O14–Si105 at 1.74 Å", "O34–Si105 at 1.70 Å"], "other_minima": [{"uncorrected_energy_over_this_in_hse06_ev": 0.4, "unpaired_electrons": 0, "carriers": "some trapped elsewhere in the film"}], "unpaired_electrons_tried_in_either_method": [0, 2], "starts": {"HSE06": 2, "r²SCAN": 22}, "largest_force_ev_per_angstrom": 0.009, "relaxed_positions_of_atoms_that_moved_over_0.15_angstrom": {"O1": [4.51, 6.73, 3.8], "O3": [2.15, 4.96, 7.48], "O6": [4.82, 2.9, 10.32], "O9": [7.67, 2.95, 10.93], "O14": [7.17, -0.04, 7.13], "O16": [3.51, 3.61, 1.84], "O21": [1.58, 1.63, 5.58], "O22": [1.7, 10.67, 6.52], "O23": [4.46, 10.01, 5.84], "O24": [10.58, 11.17, 5.98], "O25": [6.31, 11.05, 0.4], "O29": [6.5, 0.55, 4.36], "O30": [5.73, 5.16, 12.18], "O31": [7.46, 6.57, 3.74], "O32": [5.64, 8.16, 0.74], "O33": [5.64, 5.9, 9.28], "O34": [5.01, 11.48, 9.31], "O36": [3.48, 8.27, 9.59], "O37": [5.44, 9.64, 3.19], "O41": [7.33, 3.41, 5.11], "O45": [5.26, 3.71, 7.25], "O47": [2.14, 2.84, 11.11], "O52": [8.52, 3.46, 8.39], "O55": [10.96, 5.15, 8.16], "O57": [4.22, 4.06, 4.83], "O58": [1.95, 2.4, 8.36], "O60": [2.17, 7.74, 6.92], "O62": [4.18, 1.26, 6.43], "Y63": [3.64, 6.36, 8.35], "Y66": [3.21, -0.09, 5.19], "Y70": [9.05, 10.6, 7.49], "Y71": [4.78, 9.66, 10.85], "Y72": [3.12, 3.19, 6.51], "Y73": [3.8, 4.54, -0.05], "Y74": [6.33, 3.79, 9.05], "Y76": [3.7, 8.1, 5.38], "Y77": [7.04, 8.26, 2.5], "Y78": [6.01, 5.38, 5.21], "Y80": [2.27, 9.54, 8.32], "Y93": [8.18, 1.92, 3.59], "Y94": [0.2, 9.6, 5.38], "Y97": [6.1, 1.35, 11.38], "Y99": [6.52, 10.25, 5.19], "Y100": [7.46, 4.09, 1.2], "Y101": [3.17, 5.03, 3.33], "Y104": [6.14, 1.9, 6.26], "Si105": [6.63, 0.34, 8.73]}}, {"charge": "+1", "unpaired_electrons": 1, "carriers": "on or beside the defect", "formation_energy_in_r2scan_ev": 4.67, "correction_included_in_hse06_ev": 0.15, "bonds_of_the_added_Si": "O at 1.71, Y at 2.98, Y at 3.08, Y at 3.28, Y at 3.32 Å", "new_bonds_between_anions": ["O34–Si105 at 1.71 Å"], "atoms_with_most_spin": [{"atom": "Si105", "spin": 0.56}], "other_minima": [{"uncorrected_energy_over_this_in_hse06_ev": 0.2, "unpaired_electrons": 1}], "unpaired_electrons_tried_in_either_method": [1, 3], "starts": {"HSE06": 2, "r²SCAN": 26}, "largest_force_ev_per_angstrom": 0.022, "relaxed_positions_of_atoms_that_moved_over_0.15_angstrom": {"O3": [2.17, 4.99, 7.53], "O6": [4.83, 2.89, 10.35], "O14": [7.99, 0.36, 5.99], "O16": [3.5, 3.61, 1.88], "O23": [4.6, 10.0, 6.0], "O25": [6.31, 10.99, 0.44], "O29": [5.78, 0.56, 4.47], "O30": [5.77, 5.1, 12.18], "O31": [7.47, 6.58, 3.79], "O32": [5.61, 8.1, 0.78], "O33": [5.67, 5.92, 9.32], "O34": [4.95, 11.54, 9.54], "O36": [3.47, 8.29, 9.61], "O37": [5.4, 9.62, 3.21], "O41": [7.37, 3.41, 5.16], "O44": [10.93, 7.95, 6.69], "O45": [5.34, 3.76, 7.28], "O47": [2.14, 2.87, 11.13], "O52": [8.48, 3.48, 8.44], "O55": [10.95, 5.08, 8.11], "O57": [4.25, 4.05, 4.89], "O58": [1.94, 2.44, 8.41], "O59": [4.04, 0.8, 0.44], "O60": [2.24, 7.75, 6.92], "O62": [4.16, 1.29, 6.8], "Y63": [3.66, 6.39, 8.38], "Y66": [3.51, 0.02, 5.27], "Y70": [9.12, 10.82, 7.23], "Y71": [4.79, 9.63, 10.91], "Y72": [3.17, 3.22, 6.59], "Y73": [3.8, 4.54, -0.01], "Y74": [6.33, 3.83, 9.12], "Y76": [3.79, 8.15, 5.41], "Y77": [7.03, 8.25, 2.52], "Y78": [6.04, 5.36, 5.29], "Y80": [2.31, 9.56, 8.31], "Y93": [8.22, 1.82, 3.79], "Y97": [6.1, 1.31, 11.45], "Y98": [9.11, 4.15, 6.42], "Y101": [3.19, 5.02, 3.39], "Y104": [6.18, 1.86, 6.32], "Si105": [6.54, 0.26, 8.81]}}, {"charge": "0", "unpaired_electrons": 0, "carriers": "on or beside the defect", "lowest_of_the_charges_tried_at_fermi_levels": "above 3.72 eV and below 3.98 eV", "formation_energy_in_r2scan_ev": 7.22, "bonds_of_the_added_Si": "O at 1.77, Y at 2.79, Y at 2.87, Y at 2.97, Y at 3.14, Y at 3.19 Å", "new_bonds_between_anions": ["O34–Si105 at 1.77 Å"], "unpaired_electrons_tried_in_either_method": [0, 2], "starts": {"HSE06": 2, "r²SCAN": 31}, "largest_force_ev_per_angstrom": 0.02, "relaxed_positions_of_atoms_that_moved_over_0.15_angstrom": {"O1": [4.53, 6.73, 3.83], "O3": [2.19, 4.98, 7.52], "O6": [4.83, 2.9, 10.35], "O9": [7.71, 2.96, 11.03], "O10": [10.14, 2.63, 4.98], "O11": [1.3, 5.58, 4.33], "O14": [8.06, 0.37, 5.76], "O16": [3.5, 3.62, 1.87], "O23": [4.58, 9.97, 5.97], "O25": [6.31, 10.99, 0.45], "O29": [5.71, 0.54, 4.49], "O30": [5.75, 5.11, 12.22], "O31": [7.48, 6.56, 3.78], "O32": [5.61, 8.1, 0.78], "O33": [5.65, 5.9, 9.33], "O34": [4.98, 11.54, 9.53], "O36": [3.47, 8.28, 9.62], "O37": [5.42, 9.62, 3.2], "O41": [7.38, 3.38, 5.18], "O44": [10.95, 7.93, 6.69], "O45": [5.38, 3.74, 7.26], "O47": [2.16, 2.86, 11.11], "O52": [8.5, 3.5, 8.44], "O55": [10.96, 5.07, 8.13], "O57": [4.24, 4.06, 4.88], "O58": [1.95, 2.43, 8.4], "O59": [4.04, 0.79, 0.42], "O60": [2.24, 7.74, 6.94], "O62": [4.18, 1.27, 6.84], "Y63": [3.66, 6.39, 8.39], "Y66": [3.51, 0.01, 5.27], "Y70": [9.05, 10.86, 7.2], "Y71": [4.8, 9.66, 10.9], "Y72": [3.2, 3.2, 6.59], "Y73": [3.81, 4.54, -0.03], "Y74": [6.36, 3.79, 9.11], "Y76": [3.78, 8.12, 5.41], "Y77": [7.03, 8.23, 2.51], "Y78": [6.05, 5.33, 5.31], "Y79": [0.59, 6.11, 6.47], "Y80": [2.31, 9.56, 8.31], "Y93": [8.25, 1.8, 3.81], "Y97": [6.13, 1.31, 11.41], "Y98": [9.13, 4.15, 6.43], "Y100": [7.47, 4.03, 1.3], "Y101": [3.2, 5.03, 3.37], "Y104": [6.22, 1.79, 6.36], "Si105": [6.68, 0.28, 8.88]}}, {"charge": "−1", "unpaired_electrons": 1, "carriers": "on or beside the defect", "formation_energy_in_r2scan_ev": 10.49, "correction_included_in_hse06_ev": 0.01, "bonds_of_the_added_Si": "Y at 2.79, Y at 2.93, Y at 2.93, Y at 2.97, Y at 3.08 Å", "atoms_with_most_spin": [{"atom": "Si105", "spin": 0.61}, {"atom": "Y65", "spin": 0.13, "from_the_added_atom_angstrom": 2.8, "bonds": "O at 2.17, O at 2.25, O at 2.27, O at 2.29, O at 2.33, Si at 2.79 Å"}], "other_minima": [{"uncorrected_energy_over_this_in_hse06_ev": 0.17, "unpaired_electrons": 1}], "unpaired_electrons_tried_in_either_method": [1], "starts": {"HSE06": 2, "r²SCAN": 25}, "largest_force_ev_per_angstrom": 0.029, "relaxed_positions_of_atoms_that_moved_over_0.15_angstrom": {"O3": [2.2, 4.97, 7.49], "O4": [9.57, 0.19, 11.28], "O6": [4.83, 2.84, 10.28], "O9": [7.7, 2.96, 11.01], "O10": [10.15, 2.62, 4.97], "O14": [8.05, 0.34, 5.65], "O16": [3.47, 3.62, 1.84], "O17": [2.47, 5.59, 10.24], "O23": [4.59, 9.96, 5.89], "O25": [6.26, 11.0, 0.37], "O29": [5.69, 0.53, 4.45], "O30": [5.76, 5.03, 12.18], "O31": [7.49, 6.53, 3.75], "O32": [5.6, 7.99, 0.8], "O33": [5.65, 5.85, 9.31], "O34": [3.96, 10.92, 9.39], "O37": [5.47, 9.63, 3.12], "O40": [8.22, 9.38, 3.83], "O41": [7.39, 3.37, 5.15], "O44": [10.93, 7.92, 6.7], "O45": [5.41, 3.72, 7.2], "O47": [2.15, 2.79, 11.09], "O48": [10.57, 0.52, 8.55], "O52": [8.52, 3.56, 8.45], "O54": [2.49, 6.6, 1.58], "O55": [10.98, 5.06, 8.12], "O56": [5.11, 6.93, 6.73], "O57": [4.24, 4.06, 4.84], "O58": [1.98, 2.42, 8.35], "O60": [2.23, 7.75, 6.97], "O62": [4.19, 1.27, 6.78], "Y63": [3.63, 6.38, 8.4], "Y66": [3.5, 0.0, 5.25], "Y69": [1.08, 4.01, 9.47], "Y70": [9.02, 10.91, 7.18], "Y72": [3.2, 3.19, 6.56], "Y73": [3.82, 4.45, -0.08], "Y74": [6.35, 3.77, 9.08], "Y76": [3.75, 8.11, 5.45], "Y77": [7.05, 8.2, 2.47], "Y78": [6.03, 5.31, 5.3], "Y79": [0.59, 6.12, 6.49], "Y85": [9.58, 4.87, 9.94], "Y93": [8.26, 1.78, 3.79], "Y97": [6.15, 1.35, 11.42], "Y98": [9.12, 4.15, 6.41], "Y99": [6.58, 10.31, 5.06], "Y100": [7.5, 4.04, 1.29], "Y101": [3.19, 5.04, 3.35], "Y102": [10.51, 7.77, 8.84], "Y104": [6.23, 1.76, 6.32], "Si105": [6.89, 0.33, 8.78]}}, {"charge": "−2", "unpaired_electrons": 0, "lowest_of_the_charges_tried_at_fermi_levels": "above 3.98 eV", "formation_energy_in_r2scan_ev": 13.47, "correction_included_in_hse06_ev": 0.26, "bonds_of_the_added_Si": "Y at 2.72, Y at 2.73, Y at 2.79, Y at 2.96, Y at 3.14, Y at 3.18, Y at 3.27 Å", "other_minima": [{"uncorrected_energy_over_this_in_hse06_ev": 0.2, "unpaired_electrons": 0}], "unpaired_electrons_tried_in_either_method": [0], "starts": {"HSE06": 2, "r²SCAN": 12}, "largest_force_ev_per_angstrom": 0.031, "relaxed_positions_of_atoms_that_moved_over_0.15_angstrom": {"O1": [4.66, 6.32, 4.02], "O2": [11.2, 5.51, 2.11], "O3": [2.0, 5.23, 7.61], "O4": [9.59, 0.17, 11.66], "O6": [4.67, 2.87, 10.28], "O8": [0.43, 8.53, 1.26], "O9": [7.92, 2.84, 11.87], "O10": [9.67, 2.67, 5.31], "O11": [1.73, 5.56, 4.54], "O12": [6.76, 0.93, 2.05], "O13": [-0.78, 2.53, 2.56], "O14": [7.77, 0.22, 6.24], "O15": [8.43, 6.83, 9.08], "O16": [2.28, 3.42, 1.78], "O18": [1.39, 11.55, 9.03], "O19": [6.45, 8.7, 9.71], "O20": [9.02, 8.9, 0.98], "O21": [1.4, 1.89, 5.44], "O22": [2.21, 11.03, 6.24], "O23": [5.49, 9.54, 6.36], "O25": [6.3, 9.68, 0.73], "O26": [8.07, 3.32, 3.1], "O27": [9.54, 9.72, 9.4], "O28": [0.92, 0.18, 0.58], "O29": [5.59, 0.3, 4.77], "O30": [5.16, 3.75, 13.04], "O31": [8.48, 6.27, 2.83], "O32": [5.96, 6.74, 1.13], "O33": [5.59, 5.46, 9.61], "O34": [3.93, 10.9, 8.81], "O35": [11.07, 8.2, 3.91], "O37": [5.58, 9.12, 3.4], "O38": [3.35, -0.07, 2.97], "O39": [2.57, 8.64, 3.53], "O40": [8.44, 9.04, 3.79], "O41": [7.0, 3.44, 6.23], "O42": [11.08, 6.51, 10.63], "O43": [7.71, 6.23, 6.22], "O44": [10.99, 7.99, 6.72], "O45": [4.62, 4.44, 7.32], "O46": [10.83, 3.28, 10.7], "O47": [2.01, 2.79, 10.8], "O48": [10.58, 0.65, 8.79], "O49": [9.25, 0.09, 3.44], "O50": [8.28, 9.12, 6.52], "O51": [10.33, 5.5, 5.28], "O52": [8.33, 3.59, 8.79], "O53": [8.43, 5.85, 0.08], "O54": [2.74, 6.26, 1.59], "O56": [5.02, 6.99, 6.84], "O57": [3.99, 3.14, 4.71], "O58": [1.69, 2.56, 8.24], "O59": [4.52, 0.18, 0.24], "O60": [2.14, 8.17, 6.45], "O61": [3.26, 9.14, 0.63], "O62": [4.15, 1.69, 7.42], "Y63": [3.8, 6.18, 8.55], "Y64": [5.32, -0.59, 2.24], "Y65": [9.17, 1.83, 10.1], "Y66": [3.39, 0.89, 4.82], "Y67": [4.19, 7.74, 2.07], "Y68": [1.08, 7.03, 2.97], "Y70": [9.04, 11.03, 7.5], "Y71": [4.71, 9.91, 10.6], "Y72": [2.85, 3.42, 6.6], "Y73": [3.46, 4.29, 0.07], "Y74": [6.04, 3.33, 8.56], "Y75": [6.86, 7.95, 7.62], "Y76": [4.04, 8.22, 5.26], "Y77": [7.29, 8.15, 2.19], "Y78": [5.77, 5.25, 5.68], "Y79": [0.65, 6.29, 6.36], "Y80": [2.3, 9.63, 8.24], "Y82": [8.83, 1.52, 1.77], "Y83": [10.1, 9.9, 2.69], "Y84": [6.76, 6.8, 10.66], "Y85": [9.49, 4.97, 10.0], "Y88": [3.23, 1.31, 9.54], "Y89": [10.16, 6.95, 0.96], "Y90": [11.04, 1.08, 4.39], "Y91": [7.99, 10.17, 10.95], "Y92": [10.02, 4.33, 3.48], "Y93": [7.45, 1.88, 4.83], "Y94": [0.69, 9.68, 5.29], "Y95": [1.79, 10.45, 1.81], "Y96": [0.7, 2.41, 0.81], "Y97": [5.86, 1.82, 11.83], "Y98": [9.04, 4.33, 6.74], "Y99": [7.0, 10.23, 4.92], "Y100": [7.19, 4.71, 1.6], "Y101": [3.3, 4.55, 3.27], "Y102": [10.42, 7.8, 8.84], "Y103": [9.31, 7.5, 5.17], "Y104": [5.39, -0.1, 7.27], "Si105": [6.93, 0.41, 9.46]}}]}